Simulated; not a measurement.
{"formula": "Ba3NiSb2O9", "space_group": "P-3m1", "property": "electric field gradients and quadrupole couplings", "method": {"name": "r²SCAN+U (U = 2.4 eV on Ni)", "program": "our DFT code", "known_error": "In our tests on 74 crystals, none a known magnet or with a U, 83 quadrupole couplings lay typically 10% from the measured ones, but small ones can be far off, and in four salts with nearly degenerate d orbitals Fe's Mössbauer splittings were mostly 1.6 to 3 times too large."}, "notes": ["The gradients are for atoms at rest. Vzz is the tensor's principal value of largest size. A coupling is the size of eQVzz/h, for the isotope's tabulated quadrupole moment Q (Stone, IAEA, INDC(NDS)-0833, 2021). A site's number counts its element's sites in the structure's order.", "Spin–orbit coupling is left out, which can move the gradients at and beside Sb. In our tests it moved some heavy elements' by next to nothing, and Bi's in Bi₂Se₃ by over half.", "The gradient at Ni is less sure than the known error says. In our repeats of gradients over 0.3 × 10²¹ V/m² that passed our other checks, our DFT code's and VASP's sizes differed by over a quarter at 17 of 48 sites of Ni and 12 of 44 of Ir, against 4% of all others.", "The gradients are those of the magnetic state, whose order, uneven filling of the orbitals or slight distortion can give a site a gradient or an asymmetry that the structure's symmetry forbids. Where it makes a site's atoms differ, the largest is given. An NQR line leaves out the hyperfine field of that order, which would split it.", "The remaining notes are on the crystal's structure and ground state.", "In our tests on oxides of divalent Mn or Ni, the gap in r²SCAN with a U was mostly too narrow, by up to 1.8 eV.", "r²SCAN+U can choose the wrong magnetic order, or give one to a crystal that really has none."], "caution": "The crystal's structure or ground state is in some doubt; see the notes after the results.", "structure": {"cell": {"a": 5.762, "c": 7.093}, "sites": [["Ba", "1a", 0, 0, 0], ["Ba", "2d", "1/3", "2/3", 0.345], ["Ni", "1b", 0, 0, 0.5], ["Sb", "2d", "1/3", "2/3", 0.8274], ["O", "3e", 0.5, 0, 0], ["O", "6i", 0.1703, 0.8297, 0.6766]], "relaxed_in": "r²SCAN+U (U = 2.4 eV on Ni)", "starting_structure": "a calculated one from the Alexandria database"}, "values": {"sites": {"Ba1": {"Vzz_1e21_V_per_m2": -5.2, "asymmetry": 0.0, "isotope": "137Ba", "quadrupole_coupling_size_MHz": 29.7, "highest_NQR_line_MHz": 14.8}, "Ba2": {"Vzz_1e21_V_per_m2": 3.25, "asymmetry": 0.0, "isotope": "137Ba", "quadrupole_coupling_size_MHz": 18.6, "highest_NQR_line_MHz": 9.28}, "Ni": {"Vzz_1e21_V_per_m2": 0.137, "asymmetry": 0.17, "isotope": "61Ni", "quadrupole_coupling_size_MHz": 0.538, "highest_NQR_line_MHz": 0.27}, "Sb": {"Vzz_1e21_V_per_m2": 4.66, "asymmetry": 0.04, "Vzz_axis": "along c", "isotope": "121Sb", "quadrupole_coupling_size_MHz": 61.1, "highest_NQR_line_MHz": 18.3}, "O1": {"Vzz_1e21_V_per_m2": 13.9, "asymmetry": 0.01, "isotope": "17O", "quadrupole_coupling_size_MHz": 8.57, "highest_NQR_line_MHz": 2.57}, "O2": {"Vzz_1e21_V_per_m2": 11.6, "asymmetry": 0.01, "isotope": "17O", "quadrupole_coupling_size_MHz": 7.17, "highest_NQR_line_MHz": 2.15}}}, "ground_state": {"method": "r²SCAN+U", "program": "our DFT code", "energy_above_hull_meV_per_atom": 0, "magnetic_order": "antiferromagnetic"}, "notes_on_the_results": {"notes": ["By Löwdin's projections, Sb's p orbital along the axis of Vzz holds 0.59 electrons, and the two across it 0.59 each on average. These counts move charge from anions to cations, so they compare only between sites with like neighbours, and to about 0.03 electron. In our tests an imbalance of under 0.2 electron followed the gradient poorly.", "The remaining notes are on the crystal's structure and ground state.", "A non-collinear magnetic order, of which none was calculated, is likely to be lower."]}, "run_times": {"this_property": ["Our DFT code, r²SCAN+U single point with electric field gradients (30 atoms, 144 k-points, spin-polarised): 34 s on 16 vCPUs (AMD EPYC).", "Our DFT code, r²SCAN+U single point (30 atoms, 144 k-points, spin-polarised): 47 s on 16 vCPUs (AMD EPYC).", "Together these used 22 vCPU-minutes."]}}